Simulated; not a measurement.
{"series": "Ni through graphene with a single C vacancy, under biaxial tension", "what_changes": "the strain", "about": "These values are gathered from the members' own records, and the series may have further members that aren't given here. A pair of members is compared in the methods that have both. The methods disagree on it if two put it in opposite orders, each by more than any stated margin, and it's otherwise too close to tell if one is within that margin. Signs are counted likewise. A percentage is null where the mean size is within the margin. Agreement between methods doesn't show that they're right.", "quantities": [{"quantity": "the barrier for one neutral atom to pass through, from where it lands on the upper face (0 where it falls into the opening; a low one can hide a deep trap, as it leaves out the energy to get away), in eV", "methods_and_checks": ["Plane-wave PAW DFT in our DFT code, on a neutral, free-standing sheet. r²SCAN+rVV10 (in TaS₂ and NbS₂, rev-vdW-DF2) relaxed the minima and paths, which the learned potential PET-MAD-S 1.6 proposed, and the other functionals are single points at its structures. The barriers are unchecked, as we found no measured one for a metal's passage through a known opening. Against related measurements, mostly on supported sheets or bulk crystals, r²SCAN+rVV10 missed two of our marks. Taking a top under the free atom's energy plus 0.3 eV as passable, it gave 4 of 5 reported outcomes (3 of them inferred with DFT's help), but not the only one that was blocked, Au at bilayer silica. For K on graphene it gave a binding 46% (0.46 eV) stronger, and a height just over 7% lower, than those on graphite, against marks of 25% and 7%. It met our marks on 6 bond lengths in graphene's holes (1.2% off on average; 4 are EXAFS fits of N-doped carbon powders) and on adatoms' sites and magnetism (5 of 6 right, but not Co's site). The search can miss a lower path or minimum. A second one, with other random starts and twice the effort, moved 5 of 58 random cases' barriers by over 0.1 eV: one down by 0.4 eV (53%), and four up by 8 to 14%. Another learned potential led DFT to a barrier over 0.1 eV lower in 2 of 27 (by 4 to 5%), and to such a deeper minimum in 1 of 28 (by 7% of its binding). Cells about twice as large moved 10 barriers by 0.05 eV on average (1.5% of their mean, but 45% of the smallest), and their binding energies by up to 7%, though the cases that depend most on the k-mesh weren't among them. In 4 cases VASP, on the same structures, differed by up to 0.02 eV in the barrier (at most 8%) and up to 0.13 eV in the binding energy (29% of that one)."], "members": [{"member": "0%", "note": "In r²SCAN+rVV10 the opening holds the atom 5.5 eV more tightly than the perfect sheet does, so getting away costs more than passing.", "r²SCAN+rVV10": 1.96, "HSE06+rVV10": 2.18, "rev-vdW-DF2": 1.93, "RPBE": 2.02}, {"member": "2%", "note": "In r²SCAN+rVV10 the opening holds the atom 5.6 eV more tightly than the perfect sheet does, so getting away costs more than passing.", "r²SCAN+rVV10": 1.55, "HSE06+rVV10": 1.72, "rev-vdW-DF2": 1.53, "RPBE": 1.64}, {"member": "4%", "note": "In r²SCAN+rVV10 the opening holds the atom 5.5 eV more tightly than the perfect sheet does, so getting away costs more than passing.", "r²SCAN+rVV10": 1.1, "HSE06+rVV10": 1.15, "rev-vdW-DF2": 1.08, "RPBE": 1.18}, {"member": "6%", "note": "In r²SCAN+rVV10 the cell's moment is 0 μB at the upper landing and 2 at the top, so the barrier assumes that the spin changes freely on the way. In r²SCAN+rVV10 the opening holds the atom 5.3 eV more tightly than the perfect sheet does, so getting away costs more than passing. The program couldn't confirm that the top is a first-order saddle.", "r²SCAN+rVV10": 0.51, "HSE06+rVV10": 0.37, "rev-vdW-DF2": 0.68, "RPBE": 0.76}], "agreement": {"margin": 0.1, "all methods": {"on_each_member's_sign": {"agree": 4, "disagree": 0}, "on_each_pair's_order": {"agree": 6, "disagree": 0}}, "HSE06+rVV10 against r²SCAN+rVV10": {"on_each_member's_sign": {"agree": 4, "disagree": 0}, "on_each_pair's_order": {"agree": 6, "disagree": 0}, "mean_difference": 0.075, "mean_absolute_difference_as_percent_of_the_mean_size": 11.3, "mean_absolute_difference_in_changes_between_members_as_percent_of_their_mean_size": 25.0}, "rev-vdW-DF2 against r²SCAN+rVV10": {"on_each_member's_sign": {"agree": 4, "disagree": 0}, "on_each_pair's_order": {"agree": 6, "disagree": 0}, "mean_difference": 0.025, "mean_absolute_difference_as_percent_of_the_mean_size": 4.7, "mean_absolute_difference_in_changes_between_members_as_percent_of_their_mean_size": 12.5}, "RPBE against r²SCAN+rVV10": {"on_each_member's_sign": {"agree": 4, "disagree": 0}, "on_each_pair's_order": {"agree": 6, "disagree": 0}, "mean_difference": 0.12, "mean_absolute_difference_as_percent_of_the_mean_size": 9.4, "mean_absolute_difference_in_changes_between_members_as_percent_of_their_mean_size": 12.1}}}, {"quantity": "the atom's binding energy in the deepest minimum that was found at the opening with the sheet's atoms in their places, from the free atom (positive where it binds), in eV", "methods_and_checks": ["Plane-wave PAW DFT in our DFT code, on a neutral, free-standing sheet. r²SCAN+rVV10 (in TaS₂ and NbS₂, rev-vdW-DF2) relaxed the minima and paths, which the learned potential PET-MAD-S 1.6 proposed, and the other functionals are single points at its structures. The barriers are unchecked, as we found no measured one for a metal's passage through a known opening. Against related measurements, mostly on supported sheets or bulk crystals, r²SCAN+rVV10 missed two of our marks. Taking a top under the free atom's energy plus 0.3 eV as passable, it gave 4 of 5 reported outcomes (3 of them inferred with DFT's help), but not the only one that was blocked, Au at bilayer silica. For K on graphene it gave a binding 46% (0.46 eV) stronger, and a height just over 7% lower, than those on graphite, against marks of 25% and 7%. It met our marks on 6 bond lengths in graphene's holes (1.2% off on average; 4 are EXAFS fits of N-doped carbon powders) and on adatoms' sites and magnetism (5 of 6 right, but not Co's site). The search can miss a lower path or minimum. A second one, with other random starts and twice the effort, moved 5 of 58 random cases' barriers by over 0.1 eV: one down by 0.4 eV (53%), and four up by 8 to 14%. Another learned potential led DFT to a barrier over 0.1 eV lower in 2 of 27 (by 4 to 5%), and to such a deeper minimum in 1 of 28 (by 7% of its binding). Cells about twice as large moved 10 barriers by 0.05 eV on average (1.5% of their mean, but 45% of the smallest), and their binding energies by up to 7%, though the cases that depend most on the k-mesh weren't among them. In 4 cases VASP, on the same structures, differed by up to 0.02 eV in the barrier (at most 8%) and up to 0.13 eV in the binding energy (29% of that one)."], "members": [{"member": "0%", "r²SCAN+rVV10": 6.65, "HSE06+rVV10": 5.88, "rev-vdW-DF2": 6.73, "RPBE": 5.87}, {"member": "2%", "r²SCAN+rVV10": 7.06, "HSE06+rVV10": 6.37, "rev-vdW-DF2": 7.28, "RPBE": 6.43}, {"member": "4%", "r²SCAN+rVV10": 7.21, "HSE06+rVV10": 6.46, "rev-vdW-DF2": 7.55, "RPBE": 6.71}, {"member": "6%", "note": "The program couldn't confirm that the top is a first-order saddle.", "r²SCAN+rVV10": 7.18, "HSE06+rVV10": 6.36, "rev-vdW-DF2": 7.65, "RPBE": 6.82}], "agreement": {"margin": 0.1, "all methods": {"on_each_member's_sign": {"agree": 4, "disagree": 0}, "on_each_pair's_order": {"agree": 3, "disagree": 0, "too_close_to_tell": 3}}, "HSE06+rVV10 against r²SCAN+rVV10": {"on_each_member's_sign": {"agree": 4, "disagree": 0}, "on_each_pair's_order": {"agree": 3, "disagree": 0, "too_close_to_tell": 3}, "mean_difference": -0.757, "mean_absolute_difference_as_percent_of_the_mean_size": 10.8, "mean_absolute_difference_in_changes_between_members_as_percent_of_their_mean_size": 22.8}, "rev-vdW-DF2 against r²SCAN+rVV10": {"on_each_member's_sign": {"agree": 4, "disagree": 0}, "on_each_pair's_order": {"agree": 5, "disagree": 0, "too_close_to_tell": 1}, "mean_difference": 0.278, "mean_absolute_difference_as_percent_of_the_mean_size": 4.0, "mean_absolute_difference_in_changes_between_members_as_percent_of_their_mean_size": 71.7}, "RPBE against r²SCAN+rVV10": {"on_each_member's_sign": {"agree": 4, "disagree": 0}, "on_each_pair's_order": {"agree": 5, "disagree": 0, "too_close_to_tell": 1}, "mean_difference": -0.567, "mean_absolute_difference_as_percent_of_the_mean_size": 8.1, "mean_absolute_difference_in_changes_between_members_as_percent_of_their_mean_size": 77.2}}}]}